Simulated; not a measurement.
{"formula": "Na2S5", "space_group": "Pnma", "property": "relaxed structure and formation energy", "method": {"name": "r²SCAN", "program": "dft", "known_error": "On compounds other than oxides and halides in our tests, it missed measured formation enthalpies by 0.06 eV per atom and volumes by 1.6% on average. Its competing phases and elements may have used any of our builds. Put on one zero, their energies agreed within 0.13 meV per atom in nine of ten, but about one magnetic run in fifty ended in another state."}, "notes": ["A learned potential took the relaxation's first steps, and DFT finished it. No distortion of lower symmetry was looked for, except any that an order of spins or orbitals brings, so the crystal may be unstable against one.", "The hull is built from a list of measured and predicted phases of these elements, in the same method. Most of those were relaxed by a learned potential and then loosely by DFT, which in a few left the potential's cell as it was.", "A label such as Na1 counts that element's sites, in the structure's order.", "The formation energy is relative to bcc Na and orthorhombic S₈.", "The gap in r²SCAN is typically 20 to 30% too narrow, by our tests."], "structure": {"cell": {"a": 7.689, "b": 14.558, "c": 5.806}, "sites": [["Na", "4a", 0, 0, 0], ["Na", "4c", 0.0542, 0.25, 0.2085], ["S", "4c", 0.3591, 0.25, 0.7252], ["S", "8d", 0.0424, 0.6342, 0.3877], ["S", "8d", 0.2031, 0.6027, 0.6617]], "relaxed_in": "r²SCAN", "before_relaxation": {"source": "a measured one from the Crystallography Open Database", "space_group": "Pnma", "cell": {"a": 7.654, "b": 14.51, "c": 5.846}, "sites": [["Na", "4a", 0, 0, 0], ["Na", "4c", 0.054, 0.25, 0.1974], ["S", "4c", 0.3534, 0.25, 0.7342], ["S", "8d", 0.0425, 0.6347, 0.3908], ["S", "8d", 0.2023, 0.6025, 0.6631]]}}, "values": {"formation_energy_eV_per_atom": -0.61, "energy_above_hull_meV_per_atom": 0, "cohesive_energy_eV_per_atom": 3.03, "band_gap_eV": 2.0, "gap_is_direct": true, "least_direct_gap_eV": 2.0, "density_g_per_cm3": 2.11, "volume_Å3_per_atom": 23.21, "magnetic_order": "none", "dimensions_of_bonding": 3, "is_polar": false, "nearest_neighbours_Å": {"S–S": 2.07, "Na–S": 2.86}, "neighbours": {"Na1": "6 S (2 at 2.89, 2 at 2.92 and 2 at 3.00 Å) [NaS₆ octahedron, angles 83 to 97°]", "Na2": "7 S at 2.86 to 3.01 Å [2 more S at 3.61 to 3.66 Å]", "S1": "2 S at 2.07 Å (109° apart) and 1 Na at 2.93 Å", "S2": "2 S at 2.07 Å (108° apart) and 2 Na at 2.98 and 3.00 Å", "S3": "1 S at 2.07 Å and 4 Na at 2.86 to 3.01 Å"}, "shortest_distances_of_other_pairs_Å": {"Na–Na": 3.86}, "lowest_mixture_of_other_formulas": [{"formula": "NaS2", "space_group": "I-42d", "share_of_atoms": 0.857, "formation_energy_eV_per_atom": -0.709, "structure_is_from": "the Materials Project"}, {"formula": "S", "share_of_atoms": 0.143}], "energy_above_that_mixture_meV_per_atom": -2}, "measured": ["Measured at an unlisted temperature: a = 7.654 Å, b = 14.510 Å and c = 5.846 Å (Zeitschrift für Naturforschung B 39, 577, 1984; COD 7222582). The relaxed volume is 0.1% larger. In the measured cell, the relaxed fractional coordinates put every atom within 0.07 Å of its measured place.", "The measured enthalpy of formation is −0.61 eV per atom, at 298 K, taken here to be of the form with space group Pnma (quoted by Geng et al., 2019).", "The measured highest Raman-active phonon that isn't an LO mode is 488 cm⁻¹, by Raman spectroscopy, on a powder (Zhang, thesis, 2019).", "A measured enthalpy of formation is usually for about 298 K, and from the elements in their standard states. It includes zero-point motion and the heat that the compound and its elements take up from 0 K, which a calculated formation energy leaves out.", "Measured: density 2.08 g/cm³.", "Measured: formation enthalpy -410 kJ/mol, or -0.61 eV/atom (powder, 298.15 K, experimental value quoted from the National Bureau of Standards tables).", "Measured: formation enthalpy -410 kJ/mol (298.15 K).", "Measured: volume 23.19 Å³/atom (diffraction)."], "notes_on_the_results": {"notes": ["Through its 6 S, Na1 shares edges with 2 Na, and corners with 10 Na (Na–S–Na 112 to 166°). Through its 7 S, Na2 shares edges with 4 Na, and corners with 6 Na.", "Learned potentials relaxed some other structures of this formula and put them higher, and DFT didn't calculate them. The nearest is in space group P2_12_12_1, and is estimated to lie about 60 meV per atom higher.", "The relaxed crystal is itself among the listed phases, one from the Materials Project, and the Materials Project or the COD lists a sample in its space group.", "No moments survive from a start with parallel spins.", "The band gap is direct, at a point near k = (0, 0, 0.3). Here k is in the reciprocal axes of the conventional cell."]}, "run_times": {"relaxation_and_ground_state": ["The learned potential PET-MAD, first guess at the structure, which DFT may not use (28 atoms): 16 s on 4 vCPUs (AMD EPYC).", "r²SCAN single point (28 atoms, 18 k-points, spin-polarised): 28 s on 4 vCPUs (AMD EPYC).", "r²SCAN single point (28 atoms, 60 k-points): 11 s on 16 vCPUs (AMD EPYC).", "r²SCAN relaxation (28 atoms, 18 k-points, 9 steps): 15 s on 16 vCPUs (AMD EPYC).", "r²SCAN single point with band energies, 3 runs (28 atoms, 18 k-points): from 9 s (bands at 14 k-points) to 12 s (bands at 21 k-points) on 16 vCPUs (AMD EPYC), summing to 33 s.", "Together these used 19 vCPU-minutes."]}}